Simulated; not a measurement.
{"formula": "ScZrPd2", "space_group": "P4/mmm", "property": "optical response and colour of a metal", "method": {"name": "r²SCAN", "program": "dft", "known_error": "In our tests on 21 metals, its reflectance near 633 nm missed the measured one by 4 percentage points in the median, but by 19 to 28 in copper, TiN and AuAl₂, and in an earlier test by 38 in VN."}, "notes": ["The spectrum is that of independent particles, without local fields or spin–orbit coupling. The free electrons' damping isn't calculated, but taken as 0.1 eV. The transitions between bands are smeared by 0.1 eV, and their lifetimes, which would smooth peaks and dips, are left out.", "A reflectance is a flat surface's at normal incidence, and the colour is that of its mirror reflection in daylight. They and ε are means over polarisations. The film is free-standing and has that mean ε, and the sunlight is AM1.5G. The sphere is far smaller than the wavelength, and a value for a range is a mean over photon energy. The dip is the lowest clear local minimum from 390 to 750 nm, and its place is only rough.", "The lowest plasmon is taken as the first energy at which ε₁ rises through zero with an ε₂ under 2, or under 5 if that zero is sharp. The strongest peak of energy loss can lie far higher. Over 8 eV ε₁ often grazes zero, so the plasmon can be many eV wide, and another zero could have counted. Its energy hasn't been tested against measurement."], "structure": {"cell": {"a": 4.765, "c": 3.221}, "sites": [["Sc", "1a", 0, 0, 0], ["Zr", "1c", 0.5, 0.5, 0], ["Pd", "2e", 0, 0.5, 0.5]], "relaxed_in": "r²SCAN", "starting_structure": "a calculated one from the Alexandria database"}, "values": {"unscreened_plasma_energy_of_free_electrons_eV": 5.99, "least_unscreened_plasma_energy_over_polarisations_eV": 5.78, "polarisation_of_plasmon_and_onset": "none, as they are those of the mean ε", "lowest_plasmon_eV": 11.31, "interband_onset_eV": null, "reflectance_percent": {"450 nm": 24, "550 nm": 46, "633 nm": 66, "650 nm": 67}, "permittivity_at_633_nm": {"ε1": -7.3, "ε2": 6.7}, "dip_in_reflectance": {"wavelength_nm": 440, "reflectance_percent": 24}, "interband_ε2": {"0.5 eV": 63, "0.75 eV": 25, "1 eV": 15, "1.25 eV": 17, "1.5 eV": 13, "2 eV": 5.9, "3 eV": 5.1, "5 eV": 13}, "plasmonic_quality_−ε1/ε2_at_633_nm": 1.1, "colour_CIELAB": {"L*": 74, "a*": 12, "b*": 29, "C*": 31}, "sunlight_absorbed_by_an_opaque_piece_percent": 37, "daylight_through_a_10_nm_film_percent": 58, "width_of_hyperbolic_range_eV": 0.0, "absorption_of_a_small_sphere_in_water_um2_per_um3": {"400 to 700 nm": 29, "700 to 1350 nm": 5.5}, "mean_interband_ε2_from_800_to_2500_nm": 22}, "ground_state": {"method": "r²SCAN", "program": "dft", "energy_above_hull_meV_per_atom": 58, "magnetic_order": "none"}, "notes_on_the_results": {"notes": ["The free electrons' plasma energy is 5.99 eV (5.8 across c and 6.4 along c). The mean ε₁ first rises through zero at 2.43 eV, but with an ε₂ of 4.7 that is too damped to count as a plasmon. With such a loss a zero counts only if its width is under a fifth of its energy, and this one's width is 0.75 eV. The lowest zero that is sharp, or has little loss, is the plasmon at 11.31 eV.", "Up to 8 eV, the mean ε₂ of the transitions between bands has a local peak of 14 at 4.4 eV. It is already over 1 at 0.3 eV, the lowest energy that is looked at, so no onset is given. A clear window, in which it stays under 1 just above the plasmon, is looked for only where the plasmon lies under 5 eV.", "At 633 nm, depending on the polarisation, it reflects 66% across c and 64% along c, a contrast of 2 points.", "Between 0.5 and 5 eV, a small sphere of it in water absorbs with its most prominent peak at 2.24 eV, where its cross-section for each volume is 49 μm² per μm³ and ε is −2.6 + 4.3i for the polarisation that absorbs most. The sphere's plasmon needs ε₁ near −3.5 and a small ε₂.", "From 4.44 eV to 4.92 eV, ε₁ is negative for one polarisation and positive for another, and that is the widest of several such stretches. But to count as hyperbolic it has to be larger in size than ε₂ in both, and no such range is 0.05 eV wide. Within that stretch it comes nearest at 4.60 eV, where ε is 3.4 + 14i across c and −1.3 + 13i along c."]}, "run_times": {"this_property": ["r²SCAN single point with independent-particle optics (4 atoms, 784 k-points, 392-point k-mesh for the optics, 75 bands, k·p interpolation between the k-points): 56 s on 4 vCPUs (Intel Xeon)."]}}